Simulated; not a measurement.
{"formula": "C3H9ClOPdS", "space_group": "P2_1/c", "property": "relaxed structure and formation energy", "method": {"name": "r²SCAN+rVV10", "program": "dft", "known_error": "On molecular and organic crystals with hydrogen in our tests, none with a Hubbard U, it put 14 formation energies 0.1 eV per atom below their measured enthalpies, and made volumes 5% too small, on average. Its competing phases and elements may have used any of our builds. Put on one zero, their energies agreed within 0.13 meV per atom in nine of ten, but about one magnetic run in fifty ended in another state."}, "notes": ["The hull is built from a list of measured and predicted phases of these elements, in the same method. Most of those were relaxed by a learned potential and then loosely by DFT, which in a few left the potential's cell as it was.", "In our tests the cohesive energies of 22 transition metals missed by 0.4 eV per atom on average, and a compound carries its elements' errors in proportion.", "The formation energy leaves out zero-point energy, which matters with so much hydrogen.", "The cohesive energy is relative to free atoms, and not to free molecules.", "An organic compound can lie far above the hull and still keep, since its bonds change only over high barriers.", "The groups are judged by their atoms' distances, and leave out bonds to metals.", "A label such as H1 counts that element's sites, in the structure's order.", "Our list of phases has no other structure of this formula, so none was compared.", "In a crystal of molecules, the gap in r²SCAN+rVV10 was typically 35 to 45% narrower than by G₀W₀ in our tests."], "values": {"formation_energy_eV_per_atom": -0.29, "energy_above_hull_meV_per_atom": 192, "cohesive_energy_eV_per_atom": 3.78, "band_gap_eV": 2.99, "gap_is_direct": true, "least_direct_gap_eV": 2.99, "density_g_per_cm3": 2.34, "volume_Å3_per_atom": 10.41, "magnetic_order": "none", "covalent_groups_of_non_metals_per_formula_unit": {"CH3": 1, "C2H6OS": 1}, "dimensions_of_bonding": 0, "is_polar": false, "nearest_neighbours_Å": {"H–C": 1.09, "O–S": 1.48, "Pd–C": 2.03, "Pd–Cl": 2.38}, "neighbours": {"Pd": "1 C at 2.03 Å, 1 S at 2.20 Å and 2 Cl at 2.38 and 2.48 Å [PdCSCl₂ square, angles 86 to 92°]", "H1, H2, H3, H4, H5, H6, H7, H8 and H9": "1 C at 1.09 Å", "C1": "3 H at 1.09 Å and 1 Pd at 2.03 Å", "C2 and C3": "3 H at 1.09 Å and 1 S at 1.77 to 1.78 Å", "O": "1 S at 1.48 Å", "S": "1 O at 1.48 Å, 2 C at 1.77 and 1.78 Å and 1 Pd at 2.20 Å", "Cl": "2 Pd at 2.38 and 2.48 Å (94° apart)"}, "shortest_distances_of_other_pairs_Å": {"Pd–Pd": 3.57}, "lowest_mixture_of_other_formulas": [{"formula": "CH4", "space_group": "I-43m", "share_of_atoms": 0.469, "formation_energy_eV_per_atom": -0.258, "structure_is_from": "the Materials Project"}, {"formula": "(H3O)Cl", "space_group": "R3m", "share_of_atoms": 0.312, "formation_energy_eV_per_atom": -0.969, "structure_is_from": "the Materials Project"}, {"formula": "PdS", "space_group": "P4_2/m", "share_of_atoms": 0.125, "formation_energy_eV_per_atom": -0.469, "structure_is_from": "the Materials Project"}, {"formula": "C", "share_of_atoms": 0.094}], "energy_above_that_mixture_meV_per_atom": 192}, "measured": ["Measured at 100 K: a = 9.316 Å, b = 7.327 Å, c = 11.439 Å and β = 118.24° (Deshmukh et al., ACS Omega, 2019; COD 4515025). The relaxed volume is 3.2% smaller. In the measured cell, the relaxed fractional coordinates put every atom but H within 0.15 Å of its measured place, and every H within 0.28 Å. A measured place of H is often rough, above all where it was found with X-rays, which hardly see H and put it too near the atom that it is bonded to.", "Measured: volume 10.75 Å³/atom (100 K, diffraction)."], "structure": {"cell": {"a": 8.941, "b": 7.394, "c": 11.311, "beta": 117.02}, "sites": [["Pd", "4e", 0.0498, 0.2083, 0.0895], ["H", "4e", 0.0431, 0.5969, 0.7628], ["H", "4e", 0.0579, 0.0341, 0.4014], ["H", "4e", 0.2143, 0.6316, 0.9247], ["H", "4e", 0.2193, 0.6551, 0.1688], ["H", "4e", 0.2095, 0.5734, 0.3146], ["H", "4e", 0.3116, 0.242, 0.4116], ["H", "4e", 0.4094, 0.6175, 0.3171], ["H", "4e", 0.4103, 0.0946, 0.3414], ["H", "4e", 0.4889, 0.6981, 0.5805], ["C", "4e", 0.0814, 0.598, 0.8695], ["C", "4e", 0.2803, 0.572, 0.2577], ["C", "4e", 0.3909, 0.2346, 0.3617], ["O", "4e", 0.4026, 0.1517, 0.6432], ["S", "4e", 0.2898, 0.152, 0.7064], ["Cl", "4e", 0.1986, 0.5385, 0.5378]], "relaxed_in": "r²SCAN+rVV10", "before_relaxation": {"source": "a measured one from the Crystallography Open Database", "space_group": "P2_1/c", "cell": {"a": 9.316, "b": 7.327, "c": 11.439, "beta": 118.24}, "sites": [["Pd", "4e", 0.0555, 0.2048, 0.0925], ["H", "4e", 0.0272, 0.6001, 0.7665], ["H", "4e", 0.041, 0.0209, 0.3879], ["H", "4e", 0.1815, 0.6223, 0.9103], ["H", "4e", 0.234, 0.6468, 0.1934], ["H", "4e", 0.2424, 0.5642, 0.326], ["H", "4e", 0.3382, 0.2255, 0.4114], ["H", "4e", 0.4069, 0.6085, 0.3199], ["H", "4e", 0.4168, 0.0944, 0.3451], ["H", "4e", 0.4924, 0.7209, 0.5834], ["C", "4e", 0.064, 0.5988, 0.8622], ["C", "4e", 0.2943, 0.5653, 0.2689], ["C", "4e", 0.4012, 0.2216, 0.363], ["O", "4e", 0.3959, 0.1562, 0.6424], ["S", "4e", 0.2943, 0.1586, 0.7102], ["Cl", "4e", 0.1907, 0.5462, 0.5364]]}}, "notes_on_the_results": {"notes": ["DFT reaches this structure both by itself and after a learned potential has taken the relaxation's first steps. No distortion of lower symmetry was looked for, except any that an order of spins or orbitals brings, so the crystal may be unstable against one.", "The strongest bonds, judged by their lengths, form separate Pd₂H₁₈C₆O₂S₂Cl₂ groups, and the shortest contact between those is H–O at 2.29 Å. Between atoms other than H it is C–O at 3.20 Å.", "The formation energy is relative to fcc Pd (ferromagnetic in r²SCAN+rVV10, unlike the real metal; the moments lower that metal by about 10 meV per Pd atom), H₂ molecules, graphite, O₂ molecules, orthorhombic S₈ and Cl₂ molecules.", "The relaxed crystal is itself among the listed phases, and the Materials Project or the COD lists a sample in its space group.", "No moments survive from a start with parallel spins.", "The band gap is direct, at the zone-boundary point k = (0.5, 0, 0). Here k is in the reciprocal axes of the conventional cell."]}, "run_times": {"relaxation_and_ground_state": ["The learned potential PET-MAD, first guess at the structure, which DFT may not use (64 atoms): 31 s on 4 vCPUs (Intel Xeon).", "r²SCAN+rVV10 single point, 2 runs (64 atoms, 18 k-points, spin-polarised): 13 to 25 s each on 16 vCPUs (Intel Xeon).", "r²SCAN+rVV10 relaxation, 4 runs (64 atoms): from 13 s (12 k-points, 4 steps) to 76 s (18 k-points, 13 steps) on 16 vCPUs (Intel Xeon), summing to 3.0 min.", "r²SCAN+rVV10 single point with band energies, 3 runs (64 atoms, 18 k-points): from 9 s (bands at 17 k-points) to 24 s (bands at 20 k-points) on 16 vCPUs, summing to 45 s.", "Together these used 71 vCPU-minutes."]}}